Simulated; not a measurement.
{"formula": "FeTiTe", "space_group": "F-43m", "property": "large polarons", "method": {"name": "r²SCAN, by Fröhlich's model and Feynman's solution of it, from the band masses, the Born charges and the vibrations at Γ", "program": "dft", "known_error": "In our tests on six simple semiconductors and halides, the electrons' coupling lay within 20% of the value that follows from measurements in five (listed by Devreese, arXiv:cond-mat/0004497) and was half of it in CuCl (whose measured phonon we took from memory), and holes, edges of d or f bands and compounds of Pb, Bi or Po weren't tested."}, "notes": ["Spin–orbit coupling is left out. Where an edge is made of the levels of Te, other than s levels, it can change that carrier's mass severalfold, and the other values change with the mass.", "Masses are in electron masses, at the polar phonons' energy from each band edge, and α is the Fröhlich coupling. The model leaves out short-range forces, which can trap a carrier whatever its α.", "The remaining notes are on the crystal's structure and ground state.", "The gap in r²SCAN is typically 20 to 30% too narrow, by our tests.", "r²SCAN puts the magnetic metals Cr, Fe and Co too low in energy beside many of their compounds, so this crystal's energy above the hull may be too high."], "caution": "Some of these results are doubtful; see the notes after them.", "values": {"electron_frohlich_coupling": 0.349, "electron_polaron_binding_meV": 16, "electron_polaron_mass_m_e": 0.75, "hole_frohlich_coupling": 0.451, "hole_polaron_binding_meV": 20, "hole_polaron_mass_m_e": 1.3, "mean_longitudinal_polar_phonon_meV": 45}, "structure": {"cell": {"a": 5.844}, "sites": [["Fe", "4a", 0, 0, 0], ["Ti", "4c", 0.25, 0.25, 0.25], ["Te", "4d", 0.75, 0.75, 0.75]], "relaxed_in": "r²SCAN", "starting_structure": "a calculated one from the Materials Project"}, "ground_state": {"method": "r²SCAN", "program": "dft", "energy_above_hull_meV_per_atom": 150, "magnetic_order": "none"}, "notes_on_the_results": {"notes": ["ε∞ is 19.22 and ε₀ is 35.4, and 1/ε∞ − 1/ε₀, as a mean over directions, is 0.0237. The longitudinal polar modes that screen most lie at about 45 meV.", "Electrons, at X: the conductivity mass is 0.70, and α uses ⟨√m⟩² = 0.71. Summed over the polar modes, α is 0.35, and with a mean phonon of 45 meV the length √(ħ/2mω) is 10.9 Å. The polaron is bound by 15.8 meV, and its mass is 0.75.", "Holes, at L: the conductivity mass is 1.2, and α uses ⟨√m⟩² = 1.2, over 2 bands. Summed over the polar modes, α is 0.45, and with a mean phonon of 45 meV the length √(ħ/2mω) is 8.4 Å. The polaron is bound by 20.4 meV, and its mass is 1.3.", "With so narrow a calculated gap, ε∞ and a light band's mass can be far off, and the polarons' values with them."]}, "run_times": {"this_property": ["r²SCAN DFPT Γ-point phonons, permittivity and Born charges with their ground state (3 atoms, 7×7×7 k-mesh, further k-points of its own for the field's response): 13 s on 4 vCPUs (AMD EPYC).", "r²SCAN single point with band energies, 2 runs (3 atoms, 6×6×6 k-mesh): 6 s (bands at 56 k-points) and 6 s (bands at 35 k-points) on 4 vCPUs (AMD EPYC).", "Together these used 1.7 vCPU-minutes."]}}